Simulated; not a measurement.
{"step": "CH2CCH2* → CH2CCH* + H*", "face": "Mo(321)", "about": "Part of a network of reactions for the thermal atomic layer deposition of Mo on itself. The slab was cut from the crystal at rev-vdW-DF2's lattice (a = 3.149 Å), and is 8.2 Å thick, with its lowest 45% of atoms held. It has narrow (110) terraces, between close-packed steps. In rev-vdW-DF2's tests of this slab with Cl, CO and an adatom, a finer k-mesh than the energies' moved an energy of adsorption by up to 0.02 eV (0.9%), a wider cell (where the site was the same) by 0.010 eV (0.5%), and more held layers by 0.007 eV (0.4%), where the percentages are of those energies' mean size.", "method": "Plane-wave PAW DFT in our DFT code. rev-vdW-DF2 made the structures and vibrations, from starts that learned potentials proposed, and r²SCAN+rVV10, optB88-vdW and RPBE are single points on those structures. optB88-vdW is close kin to rev-vdW-DF2, so their agreement shows little, and RPBE has no dispersion, so it binds large fragments too weakly. A star marks what is adsorbed. Each fragment is alone in its cell on a clean face, where a film that grows is crowded and rough. Energies are electronic, with no zero-point energy unless they say so. The slab is Mo66, with its lowest 30 atoms held, in a cell of 1.11 nm² by 25 Å, with a dipole correction. Its k-mesh is 2×2 shifted for structures and 3×3 for energies, which are extrapolated from a Gaussian smearing of 0.2 eV. Each energy had a search for lower electronic states. rev-vdW-DF2's also tested for a magnet, and the other methods have spin only where it found one. Wavenumbers are with the slab held still, so by the reduced mass the stretch of a bond to one of its atoms is too low, by up to about half where that atom is much the lighter. Reactants and products are each at their lowest found, and apart, from runs that aren't among those timed here. Free molecules and solids were relaxed in rev-vdW-DF2 too, in cells and meshes of their own, and each method has one cutoff for them and the slab. Atoms count as bonded within 1.22 times the sum of their covalent radii plus 0.1 Å, and hollows of different stacking aren't told apart.", "search": "The learned potential PET-MAD began 18 scans and 40 guesses with the bonds half made, and refined the lowest, which it also tried at 24 other places. Another learned potential climbed from 32 copies of the lowest tops. DFT tried 2 of the lowest paths, and a lower one may exist. Moves between sites and conformers are taken to be faster than the step. One calculator jumped between all these structures, which is the likely cause of any warning on its trajectory's energy.", "known_errors": ["Against 15 barriers of small molecules on Ru, Rh, Ir and NiAl, derived from measurements (three are those of functionals that match molecular beams, one of them RPBE), the mean absolute error was 0.41 eV (46% of the mean size) in rev-vdW-DF2, 0.50 (55%) in r²SCAN+rVV10, 0.35 (39%) in optB88-vdW and 0.16 (18%) in RPBE. On average rev-vdW-DF2 put the 7 from the gas 0.56 eV (77%) too low, the 5 splittings on the surface 0.29 eV (31%) too low and the 3 recombinations 0.28 eV (22%) too high. In rev-vdW-DF2, 29 differences between them of over 0.2 eV (0.87 on average) were 58% off, and 86% had the right sign. So rev-vdW-DF2 missed our pass mark (0.2 eV and 25%, with differences under 50% off and 85% right in sign). RPBE met it. Trends between faces are barely tested. No measured case had a halogen, a precursor or a large ligand, or was on Mo or a silicide.", "A random 162 steps were searched again on PET-MAD alone, about three times as hard and from another seed. In rev-vdW-DF2 its top was over 0.1 eV lower (about 14% of a typical barrier) in 24, and that much higher in 11. Only 10 of the lower ones were converged saddles that lead to the products, and those were at most 0.5 eV lower.", "As a test of the program alone, VASP made r²SCAN+rVV10 single points on the same structures for 1099 steps of smaller fragments without spin. Its barriers differed from our DFT code's by a mean 0.004 eV (0.6% of their mean size), and by at most 0.03."], "outcome": "The top is a saddle that was converged on DFT's forces, with a negative curvature along its mode. DFT relaxations from its two sides gave the structures before and after it. Those could stop at 0.05 eV/Å, so either may be a shelf and no true minimum.", "top_above_the_reactants_eV": {"rev-vdW-DF2": 0.35, "r²SCAN+rVV10": 0.33, "optB88-vdW": 0.4, "RPBE": 0.41, "range": "0.08 eV, 21% of their mean size (0.07 eV without RPBE)"}, "top_above_the_free_molecule_eV": {"rev-vdW-DF2": -2.7, "r²SCAN+rVV10": -3.05, "optB88-vdW": -2.4, "RPBE": -1.45, "range": "1.60 eV, 67% of their mean size (0.65 eV without RPBE)", "signs": "agree"}, "reaction_energy_eV": {"rev-vdW-DF2": -0.77, "r²SCAN+rVV10": -0.83, "optB88-vdW": -0.81, "RPBE": -0.81, "range": "0.06 eV, 7% of their mean size (0.06 eV without RPBE)", "signs": "agree"}, "rates": {"about": "By transition-state theory, at kT/h over the highest in free energy of the top and the two sides, with no tunnelling, diffusion or count of equivalent paths. Where two fragments meet, a constant is per site, and is to be multiplied by both coverages. The adsorbate's atoms vibrate harmonically on a rigid slab, with imaginary modes and those under 50 cm⁻¹ raised to that, which understates the entropy of what is loosely bound.", "°C": [200, 300, 400], "forward": {"rev-vdW-DF2_zero_point_change_to_the_top_eV": -0.11, "rev-vdW-DF2_prefactor_over_the_top_at_300_°C_per_s": "8.1e+12", "log10_rate_constant_per_s": {"rev-vdW-DF2": [10.4, 10.9, 11.2], "r²SCAN+rVV10": [10.5, 11.0, 11.3], "optB88-vdW": [9.8, 10.4, 10.8], "RPBE": [9.7, 10.3, 10.8], "range": [0.8, 0.7, 0.5], "range_without_RPBE": [0.7, 0.6, 0.5]}}, "backward": {"rev-vdW-DF2_zero_point_change_to_the_top_eV": -0.05, "rev-vdW-DF2_prefactor_over_the_top_at_300_°C_per_s": "5.0e+12", "log10_rate_constant_per_s": {"rev-vdW-DF2": [1.3, 3.3, 4.7], "r²SCAN+rVV10": [0.8, 2.9, 4.4], "optB88-vdW": [0.3, 2.5, 4.0], "RPBE": [0.2, 2.4, 4.0], "range": [1.1, 0.9, 0.7], "range_without_RPBE": [1.0, 0.8, 0.7]}}, "from_the_gas": {"about": "Of an ideal gas that is trapped at every collision, and then either leaves or takes this step, on 15 sites a nm².", "collisions_per_site_and_s_at_10_Pa": [13000.0, 12000.0, 11000.0], "log10_chance_per_collision": {"rev-vdW-DF2": [0.0, 0.0, 0.0], "r²SCAN+rVV10": [0.0, 0.0, 0.0], "optB88-vdW": [0.0, 0.0, 0.0], "RPBE": [0.0, 0.0, 0.0], "range": [0.0, 0.0, 0.0], "range_without_RPBE": [0.0, 0.0, 0.0]}}}, "in_rev-vdW-DF2": {"apart": {"CH2CCH2*": "C to 3 Mo (×2); H to 1 Mo (×2); C to 2 Mo", "CH2CCH*": "C to 3 Mo; C to 4 Mo; C to 1 Mo", "H*": "H to 2 Mo"}, "along_the_path": {"before": {"eV_against_the_top_on_the_structures_mesh": -0.15, "parting_C1–H3_Å": 1.12, "bonded": "C to 1 Mo; C to 3 Mo (×2)"}, "top": {"eV_against_the_top_on_the_structures_mesh": 0.0, "parting_C1–H3_Å": 1.43, "bonded": "C to 3 Mo (×3); H to 1 Mo"}, "after": {"eV_against_the_top_on_the_structures_mesh": -1.01, "parting_C1–H3_Å": 2.85, "bonded": "C to 3 Mo (×3); H to 2 Mo"}}, "at_the_top": {"bonds_to_the_slab_Å": {"C1–Mo(s)": [2.2, 2.35, 2.6], "H3–Mo(s)": [1.92], "C4–Mo(s)": [2.17, 2.22, 2.24], "C5–Mo(s)": [2.38, 2.41, 2.47]}, "own_bonds_Å": {"C1–H2": 1.1, "C1–C4": 1.43, "C4–C5": 1.5, "C5–H6": 1.12, "C5–H7": 1.14}, "bader_charge_e": -1.55, "bader_charges_e": {"C1": -0.45, "H2": 0.07, "H3": -0.18, "C4": -0.58, "C5": -0.41, "H6": 0.02, "H7": -0.02}, "work_function_eV": {"clean": 4.45, "with_it": 4.17}, "d_band_centre_of_the_bonded_atoms_when_clean_eV": -0.18, "largest_move_of_a_slab_atom_Å": 0.14, "wavenumbers_cm-1": "791i 237 255 313 334 385 434 510 558 713 808 867 981 1019 1073 1199 1285 1368 2568 2796 3009", "structure_Å": "C1 0.00 0.00 1.07; H2 0.14 -0.04 2.16; H3 -0.15 1.42 0.97; C4 -0.99 -0.83 0.45; C5 -1.99 -1.81 0.99; H6 -2.67 -1.32 1.72; H7 -1.45 -2.64 1.55; Mo(s) -1.13 1.12 -0.66; Mo(s) 0.92 -0.95 -0.68; Mo(s) 1.84 1.49 0.00; Mo(s) -2.02 -1.37 -1.38; Mo(s) -2.04 -4.08 0.01; Mo(s) -4.12 -2.22 0.01"}}, "notes": ["No barrier was sought between the gas and its adsorbed state."], "run_times": ["a search for a fragment's poses with the learned potential PET-MAD (73 atoms): 302 s on 16 vCPUs (Intel Xeon).", "a search for a step's saddles with the learned potential PET-MAD (73 atoms): 405 s on 16 vCPUs (AMD EPYC).", "rev-vdW-DF2 search for a saddle and its ends in our DFT code, with the learned potential PET-MAD choosing the steps (73 atoms): 838 s on 16 vCPUs (Intel Xeon).", "rev-vdW-DF2 relaxation of a slab in our DFT code (66 atoms): 29 s on 16 vCPUs (AMD EPYC).", "rev-vdW-DF2 single point on a slab in our DFT code, with a search for lower electronic states, 3 runs (66 to 73 atoms): 16 to 354 s each on 16 vCPUs (AMD EPYC).", "r²SCAN+rVV10 single point on a slab in our DFT code, with a search for lower electronic states, 2 runs (66 to 73 atoms): 117 to 513 s each on 16 vCPUs (AMD EPYC, Intel Xeon).", "optB88-vdW single point on a slab in our DFT code, with a search for lower electronic states, 2 runs (66 to 73 atoms): 36 to 91 s each on 16 vCPUs (AMD EPYC, Intel Xeon).", "RPBE single point on a slab in our DFT code, with a search for lower electronic states, 2 runs (66 to 73 atoms): 34 to 163 s each on 16 vCPUs (AMD EPYC, Intel Xeon).", "searches for saddles and their ends with a learned potential, and not DFT (73 atoms): 21 s on one shared H100.", "rev-vdW-DF2 force constants of an adsorbate by finite differences in our DFT code, 2 runs (73 atoms): 294 to 496 s each on 16 vCPUs (AMD EPYC, Intel Xeon)."]}